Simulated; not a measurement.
{"formula": "BaGeRuO5", "space_group": "C2/c", "property": "orbital make-up of the electronic states", "method": {"name": "r²SCAN, with Löwdin's projections of the states", "program": "our DFT code", "known_error": "In our tests on 61 crystals, our DFT code and VASP agreed within 0.05 eV on a centre and 1 point on a share nine times in ten, but another choice of orbitals often changes a share by 10 to 60% of itself, and typically moves a centre by 0.1 eV, or by 0.3 for an early metal's d and 0.7 for a metal's p."}, "notes": ["Our DFT code projects the states on free atoms' orbitals, made orthogonal by Löwdin's method, and our own script averages over energy, so counts and shares are approximate.", "A shell's centre is the mean energy of the middle 80% of its filled states, over all its element's atoms, and its marks are the means around their 10% and 90% points. Its count includes its share of the bonds, so a formally empty shell has one too.", "What a shell has below the lowest energy that is counted, as in the 2s bands of N, O and F, is left out, so its count can be short.", "Energies are from the valence-band top, and states are counted down to −12 eV, or −17 for Ba 5p and Ge 4s. A shell may have gaps between its marks, so its centre is a mean and needn't be a level. Weight in a distant band can pull a mark far out, and the centre too.", "The shares of the highest filled and the lowest empty state are means over any states that are degenerate with them. Those within 0.3 eV can differ, since a flatter band nearby can outweigh that state.", "The rest of the states lies in shells that aren't named, such as most elements' outer s, or in no orbital, as between the atoms. Most metals' empty p shells aren't projected on, so their neighbours' counts and shares take in part of that weight.", "The empty d shell of Ba is projected on for the shares, and not for the counts.", "The d shell of Ba is wide enough to take in part of the neighbours' states, so its weight in the filled states can be too high.", "These states are calculated without spin–orbit coupling, which would split Ba 5p.", "The remaining notes are on the crystal's structure and ground state.", "r²SCAN can choose the wrong magnetic order, or give one to a crystal that really has none."], "caution": "The crystal's structure or ground state is in some doubt; see the notes after the results.", "values": {"filled_shells": {"Ba 5p": {"electrons_per_atom": 5.9, "centre_eV": -11.39, "lower_mark_eV": -11.5, "upper_mark_eV": -9.3}, "Ge 4s": {"electrons_per_atom": 0.5, "centre_eV": -8.49, "lower_mark_eV": -8.9, "upper_mark_eV": -6.2}, "Ge 4p": {"electrons_per_atom": 1.0, "centre_eV": -5.37, "lower_mark_eV": -6.8, "upper_mark_eV": -2.7}, "Ru 4d": {"electrons_per_atom": 5.9, "centre_eV": -3.44, "lower_mark_eV": -7.1, "upper_mark_eV": -0.4}, "O 2p": {"electrons_per_atom": 5.0, "centre_eV": -3.94, "lower_mark_eV": -7.1, "upper_mark_eV": -1.9}}, "shares_within_0.3_eV_of_the_valence_band_top_percent": {"Ru 4d": 62, "O 2p": 34, "Ge 4p": 1, "Ba 5d": 1, "the rest": 2}, "shares_within_0.3_eV_of_the_conduction_band_bottom_percent": {"Ru 4d": 68, "O 2p": 26, "Ba 5d": 1, "Ge 4p": 1, "Ge 4s": 1, "the rest": 4}, "shares_of_the_highest_filled_state_percent": {"Ru 4d": 57, "O 2p": 40, "the rest": 2}, "shares_of_the_lowest_empty_state_percent": {"Ru 4d": 71, "O 2p": 16, "Ge 4p": 1, "Ba 5d": 1, "the rest": 10}}, "structure": {"cell": {"a": 6.975, "b": 9.457, "c": 7.263, "beta": 113.86}, "sites": [["Ba", "4e", 0, 0.34, 0.25], ["Ge", "4e", 0, 0.6963, 0.25], ["Ru", "4a", 0, 0, 0], ["O", "4e", 0, 0.0458, 0.25], ["O", "8f", 0.0963, 0.2016, 0.6036], ["O", "8f", 0.1939, 0.4188, 0.916]], "relaxed_in": "r²SCAN", "starting_structure": "a calculated one from the Alexandria database"}, "ground_state": {"method": "r²SCAN", "program": "our DFT code", "energy_above_hull_meV_per_atom": 56, "magnetic_order": "antiferromagnetic"}, "notes_on_the_results": {"notes": ["The highest energy at which Ba 5p holds most of the states is −11.13 eV, and the next band begins 2.20 eV above that.", "The remaining notes are on the crystal's structure and ground state.", "Without a U, the gap in r²SCAN of a compound with moments on an open d shell can be several times too narrow.", "The ground state leaves out spin–orbit coupling, which is strong on Ru, and can change or remove the moments, and with them the order and any gap."]}, "run_times": {"this_property": ["Our DFT code, r²SCAN single point with density of states, 2 runs (32 atoms, 75 k-points, 486-point k-mesh for the density of states, spin-polarised): 1.9 to 2.3 min each on 16 vCPUs (AMD EPYC).", "Of these, the runs added for the analysis of the shells (methods run: r²SCAN) used 37 vCPU-minutes.", "Of these, the runs added for the analysis of the band edges (methods run: r²SCAN) used 31 vCPU-minutes.", "A calculation may also rest on runs that weren't added for it."]}}